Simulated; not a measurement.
{"formula": "BaLaCu2Ge2", "space_group": "P-3m1", "property": "orbital make-up of the electronic states", "method": {"name": "r²SCAN, with Löwdin's projections of the states", "program": "our DFT code", "known_error": "In our tests on 61 crystals, our DFT code and VASP agreed within 0.05 eV on a centre and 1 point on a share nine times in ten, but another choice of orbitals often changes a share by 10 to 60% of itself, and typically moves a centre by 0.1 eV, or by 0.3 for an early metal's d and 0.7 for a metal's p."}, "notes": ["Our DFT code projects the states on free atoms' orbitals, made orthogonal by Löwdin's method, and our own script averages over energy, so counts and shares are approximate.", "A shell's centre is the mean energy of the middle 80% of its filled states, over all its element's atoms, and its marks are the means around their 10% and 90% points. Its count includes its share of the bonds, so a formally empty shell has one too.", "Energies are from the Fermi level, and states are counted down to −12 eV, or −17 for Ba 5p, La 5d, Ge 4s and Ge 4p. A shell may have gaps between its marks, so its centre is a mean and needn't be a level. Weight in a distant band can pull a mark far out, and the centre too.", "Densities of states are of both spins, and are converged to about 5%, except beside narrow peaks and in dips. Those at the Fermi level are averaged over about 0.1 eV, so beside a steep edge they take in its tail.", "The rest of the states lies in shells that aren't named, such as most elements' outer s, or in no orbital, as between the atoms. Most metals' empty p shells aren't projected on, so their neighbours' counts and shares take in part of that weight.", "The empty d shell of Ba is projected on for the shares, and not for the counts.", "The d shells of Ba and La are wide enough to take in part of the neighbours' states, so their weight in the filled states and at the Fermi level can be too high.", "The f shell of La is empty in the free atom, so its count is mixed in from other states, and its weight in the filled states and at the Fermi level depends much on the projection.", "These states are calculated without spin–orbit coupling, which would split Ba 5p."], "structure": {"cell": {"a": 4.274, "c": 9.123}, "sites": [["Ba", "1a", 0, 0, 0], ["La", "1b", 0, 0, 0.5], ["Cu", "2d", "1/3", "2/3", 0.2714], ["Ge", "2d", "1/3", "2/3", 0.7284]], "relaxed_in": "r²SCAN", "starting_structure": "a calculated one from the Alexandria database"}, "values": {"filled_shells": {"Ba 5p": {"electrons_per_atom": 6.0, "centre_eV": -13.47, "lower_mark_eV": -13.8, "upper_mark_eV": -13.0}, "La 5d": {"electrons_per_atom": 2.0, "centre_eV": -2.28, "lower_mark_eV": -7.3, "upper_mark_eV": -0.4}, "La 4f": {"electrons_per_atom": 0.2, "centre_eV": -1.3, "lower_mark_eV": -4.3, "upper_mark_eV": -0.2}, "Cu 3d": {"electrons_per_atom": 9.7, "centre_eV": -2.9, "lower_mark_eV": -3.4, "upper_mark_eV": -2.2}, "Ge 4s": {"electrons_per_atom": 1.5, "centre_eV": -8.05, "lower_mark_eV": -8.7, "upper_mark_eV": -4.6}, "Ge 4p": {"electrons_per_atom": 3.6, "centre_eV": -1.75, "lower_mark_eV": -4.2, "upper_mark_eV": -0.3}}, "states_at_the_fermi_level_per_eV_per_atom": 0.41, "mean_states_per_eV_per_atom_in_ranges_from_the_fermi_level": {"−1.5 to 0 eV": 0.78, "−0.3 to 0 eV": 0.71, "0 to 0.3 eV": 0.34, "0 to 1.5 eV": 0.47}, "shares_at_the_fermi_level_percent": {"Ge 4p": 55, "La 5d": 14, "Cu 3d": 11, "Ba 5d": 8, "La 4f": 3, "Ge 4s": 1, "the rest": 8}, "states_at_the_fermi_level_per_eV_per_atom_of_its_element": {"Ba 5d": 0.2, "La 5d": 0.35, "La 4f": 0.072, "Cu 3d": 0.14, "Ge 4s": 0.01, "Ge 4p": 0.67}}, "ground_state": {"method": "r²SCAN", "program": "our DFT code", "energy_above_hull_meV_per_atom": 24, "magnetic_order": "none"}, "notes_on_the_results": {"notes": ["Within 1.5 eV of the Fermi level the density of states, per eV and atom and averaged over about 0.1 eV, is highest (1.07) at −0.45 eV. It stays above half of that from −1.38 to −0.08 eV. Within 1.5 eV of the Fermi level it is lowest (0.25) at +0.45 eV."]}, "run_times": {"this_property": ["Our DFT code, r²SCAN single point with density of states, 2 runs (6 atoms, 400 k-points, 2,592-point k-mesh for the density of states): 12 to 18 s each on 16 vCPUs (AMD EPYC).", "Of these, the runs added for the analysis of the shells (methods run: r²SCAN) used 3.2 vCPU-minutes.", "Of these, the runs added for the analysis of the Fermi level (methods run: r²SCAN) used 4.8 vCPU-minutes.", "A calculation may also rest on runs that weren't added for it."]}}